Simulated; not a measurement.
{"formula": "B6P", "space_group": "R-3m", "property": "point defect", "of": {"defect": "As on P's site"}, "method": {"name": "HSE06 supercell at one k-point, with the atoms held where r²SCAN left them after a search in PBEsol, and corrected for its size", "program": "VASP 6.6.1, with our DFT code for the band gap and the permittivities, and pydefect 0.10.1 for the correction"}, "notes": ["Charges from +2 to −2 were calculated, in a supercell of 112 atoms whose images lie 10.5 Å apart. There, at one mean-value k-point, away from Γ, VASP relaxed 15 defect structures with PBEsol, and then, with r²SCAN, the best at each charge that the defect held. A relaxation stops, often at its first step in the second functional, once it is predicted to gain under 4 meV more in the first or 8 meV in the second, and that gain is counted. One that runs out of steps may have up to 50 meV left. The size correction (after Kumagai and Oba) uses a static permittivity of 7.5 to 7.7 by axis.", "VASP then ran HSE06 on one of the defect's structures and on the perfect cell, with the atoms held. Those are the states that were stable in r²SCAN or might become so, and the hybrid hasn't tested any other charge. The valence-band top is the perfect cell's highest level, moved by r²SCAN's step from its k-point to the true top, and the gap of 3.2 eV is HSE06's by our DFT code.", "An electron that might trap itself beside it wasn't sought. Only the nearest neighbours are listed, so longer bonds may be left out.", "The remaining notes are on the crystal's structure and ground state.", "The gap in r²SCAN is typically 20 to 30% too narrow, by our tests."], "caution": "Some of these results are doubtful; see the notes after them.", "structure": {"cell": {"a": 5.98, "c": 11.829}, "sites": [["B", "18h", 0.1046, 0.8954, 0.3826], ["B", "18h", 0.1555, 0.8445, 0.5284], ["P", "6c", 0, 0, 0.0949]], "relaxed_in": "r²SCAN", "starting_structure": "a calculated one from the Materials Project"}, "values": {"host_band_gap_eV": 3.22, "stable_charges": [0], "transition_levels": []}, "ground_state": {"method": "r²SCAN", "program": "our DFT code", "energy_above_hull_meV_per_atom": 0, "magnetic_order": "none"}, "notes_on_the_results": {"notes": ["The defect is neutral at every Fermi level, with no level found in the gap. No positive state was found to be stable in the gap. No negative state was found to be stable in the gap.", "Counting from the valence-band top, the study from r²SCAN's energies, in the same gap, has no level in the gap.", "At a charge of 0, it has 3 B at 1.96 Å and 1 P at 2.31 Å, where P had 3 B at 1.91 Å and 1 P at 2.24 Å.", "HSE06 often makes so wide a gap too narrow, by a few tenths of an eV or, in the widest, by over 2 eV, so levels may lie further from one edge or both than is given, and one just inside the true gap may be missed."], "on_the_method": {"known_error": "This sort of defect wasn't checked systematically, but donors' levels deeper than 0.1 eV were 0.3 eV from measured ones on average, and anion vacancies' 0.5 eV."}}, "run_times": {"this_property": ["Our DFT code, r²SCAN single point (14 atoms, 80 k-points): 5 s on 4 vCPUs (Intel Xeon 6975P-C).", "Our DFT code, HSE06 single point with band energies (14 atoms, 80 k-points, bands at 4 k-points): 27 s on 16 vCPUs (AMD EPYC).", "Our DFT code, r²SCAN single point with band energies (14 atoms, 175 k-points, bands at 4 k-points): 13 s on 4 vCPUs (AMD EPYC 7571).", "Our DFT code, r²SCAN DFPT Γ-point phonons, permittivity and Born charges with their ground state (14 atoms, 5×5×5 k-mesh, further k-points of its own for the field's response): 17 s on 16 vCPUs (AMD EPYC).", "pydefect, finite-size charge corrections, 12 runs: 2 to 3 s each on 4 vCPUs (AMD EPYC), summing to 29 s.", "Its runs, timed or not, include those on the perfect crystal, and the semilocal search for the defect's structures."]}}